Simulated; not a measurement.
{"material": "amorphous SiO₂/largely crystalline HfO₂ with an oxide layer of 50% Mo and 50% Y", "family": "dipole layers between amorphous silica and largely crystalline hafnia", "design": {"dopant": "Y", "codopant": "Mo", "share": 50}, "added_cations_1e14_per_cm2": {"Mo": 3.63, "Y": 3.63}, "method": "Learned potentials made this structure. NEP89 quenched the two films, and PET-MAD relaxed them, and then, with every mass set to 25 u, melted the middle of the stack at 5000 K, held it at 3200 K for 4.5 ps, cooled it to 1400 K in 9 ps and then to 100 K, and relaxed it. r²SCAN at 500 eV (PAW, Γ point, dipole correction) then relaxed it for up to 12 steps, towards 0.12 eV/Å. Atoms tagged 0 stayed where the potentials put them, and those tagged 2 moved as one body. The undoped stacks' and crystalline oxides' values were calculated beforehand in the DFT code, with the same PAW files. A threshold shift is the vacuum step of a blank, which is the same stack with a layer of HfO₂, less this stack's.", "check_against_measurements": "This method missed its check: for six elements, differences between mean shifts were 0.32 V off, where 0.25 was allowed and predicting no change gives 0.44. That supports a large change's direction, and not its size. The other quantities are unchecked. No measured shift was compared for Mo. Measured with Y alone, in other stacks: −0.14 V for 0.1 nm of its oxide, and −0.22 V for 0.7 nm (Zheng et al., IEEE Transactions on Electron Devices, 2022).", "limits": "There is no silicon channel, gate metal or fixed charge, and the layer was put at the interface by hand. The potentials have no explicit long-range electrostatics. PET-MAD's energies favour large dipoles more than r²SCAN's do, so it probably exaggerates differences between layers. The slab's free faces can set its gap. The melt's height is fixed by an assumed volume for each oxide, which the added thickness mostly repeats.", "note": "This is one small glass. Its step scatters from glass to glass by 0.6 to 1.2 V, depending on the layer, so only the mean of many is a prediction. A state's shares are as the DFT code divides it among the atoms, and another division would give other shares.", "zero_of_the_shifts": "The blank only adds HfO₂ to HfO₂, which should shift nothing, yet its vacuum step lies 0.26 ± 0.05 V from that of the stack with no layer, for an unknown cause. So the zero of these shifts is unsure by about that much, and those from the blank were mostly more negative than the measured ones. This layer's mean shift is negative from the blank and positive from the stack with no layer, so the calculation doesn't show which way it moves a threshold.", "threshold_shift_of_all_cells_V": {"mean": -0.226, "standard_error": 0.074, "cells": 128, "mean_from_the_stack_with_no_layer": 0.039}, "r2SCAN": {"vacuum_step_hafnia_less_silica_eV": 0.072, "slab_gap_eV": 1.691, "highest_filled_state_shares": {"O": 0.95, "Si": 0.0, "Hf": 0.05, "Y": 0.0, "Mo": 0.0}, "lowest_empty_state_shares": {"O": 0.37, "Si": 0.01, "Hf": 0.02, "Y": 0.01, "Mo": 0.59}, "threshold_shift_V": -1.455, "largest_force_left_eV_per_angstrom": 0.109, "dopants": {"Mo": {"effective_coordination_number": 4.01, "oxygen_bond_angstrom": 1.798, "share_of_its_oxygens_on_Si": 0.11, "share_of_its_oxygens_on_Hf": 0.44}, "Y": {"effective_coordination_number": 4.83, "oxygen_bond_angstrom": 2.243, "share_of_its_oxygens_on_Si": 0.4, "share_of_its_oxygens_on_Hf": 0.3}}, "Si_O_Si_bridges": 44, "oxygens_on_one_Si": 8, "O_O_bonds": 0}, "structure_from_the_learned_potentials": {"cell_angstrom": [10.5, 10.5, 30.0], "elements": "O O O O O O O O Si O Si O O O Si O Si O O Si O Si O O Si Si Si O O O Si O O O Si O Si O O O Si O O O O O O O O Si Si Si Si O Si O O O O Si O O Si O Si O Si O O O Si Si Hf O O Hf Hf O O O O Hf O O O O O Hf O Hf O O O O Hf O O Hf O Hf O Hf O O O O O O Hf O O O O Hf Hf Hf O Hf O O Hf O O O Hf O Hf O O O Hf Hf O O Hf O Hf O O O Hf O Hf O O Y Mo O O Y Y Y Mo O O O O O O O O O Mo Mo O O O O O O", "tags": "00101010110110110010100000011110010101010110100010100010111100111010101121212222121221211112112121121212221122221211212211212212212211211112121111111111111111111111111111", "positions_angstrom": [[5.346, 7.885, 5.534], [6.791, 5.822, 5.934], [9.53, 0.341, 12.643], [0.037, 2.566, 6.75], [6.939, 3.959, 12.412], [3.437, 4.273, 8.168], [8.005, 6.324, 12.192], [1.665, 0.792, 5.781], [3.673, 8.962, 11.408], [6.026, 0.622, 10.078], [1.586, 2.216, 6.544], [7.316, 5.02, 9.985], [0.504, 9.877, 10.542], [2.336, 8.826, 7.28], [7.175, 10.229, 9.372], [1.746, 3.42, 10.02], [7.77, 0.373, 6.382], [4.191, 5.452, 5.91], [5.262, 6.797, 14.658], [1.474, 7.513, 7.756], [5.28, 1.906, 12.278], [8.383, 5.905, 6.204], [7.542, 0.557, 7.978], [5.347, 9.317, 7.73], [9.937, 8.491, 5.994], [5.214, 8.133, 8.845], [2.143, 9.734, 5.919], [0.169, 3.991, 12.15], [4.419, 8.519, 12.76], [4.124, 8.255, 10.005], [9.804, 0.401, 11.02], [5.153, 6.782, 7.929], [8.458, 3.424, 8.069], [6.48, 8.986, 15.623], [2.932, 2.97, 8.984], [3.734, 0.079, 11.268], [5.375, 6.476, 6.332], [8.79, 0.127, 15.163], [8.534, 5.994, 7.829], [2.202, 8.293, 11.687], [9.028, 3.075, 6.571], [4.401, 9.403, 19.189], [9.901, 4.575, 9.782], [8.937, 9.77, 6.083], [10.195, 7.507, 11.371], [9.098, 7.178, 5.457], [3.725, 9.862, 5.478], [1.899, 6.135, 6.977], [8.504, 10.338, 10.274], [8.52, 4.809, 8.939], [9.302, 7.138, 12.666], [2.922, 4.879, 6.738], [5.168, 9.394, 6.101], [10.449, 7.977, 7.448], [8.464, 10.034, 13.65], [0.84, 8.941, 5.215], [6.691, 8.634, 9.495], [10.161, 1.93, 10.601], [6.944, 10.289, 13.256], [0.239, 3.458, 10.619], [6.382, 10.398, 5.668], [2.355, 1.893, 7.93], [0.908, 8.306, 10.68], [4.104, 2.35, 9.903], [5.868, 3.095, 13.23], [8.192, 1.866, 5.874], [4.803, 1.258, 10.861], [2.261, 3.598, 5.946], [1.453, 7.484, 9.382], [8.988, 4.465, 5.719], [0.505, 4.692, 13.565], [6.89, 5.345, 11.522], [3.933, 2.409, 24.36], [0.853, 9.62, 14.905], [2.644, 4.162, 24.73], [2.992, 5.84, 20.704], [1.267, 4.161, 23.26], [0.145, 9.411, 22.964], [7.925, 5.904, 22.77], [7.919, 9.406, 22.769], [5.82, 3.833, 17.118], [3.93, 9.409, 24.361], [4.076, 0.62, 20.953], [5.398, 5.91, 22.962], [5.084, 7.659, 24.781], [6.719, 4.107, 21.083], [2.671, 9.409, 22.778], [5.528, 4.164, 19.366], [4.02, 7.64, 20.913], [0.321, 4.002, 19.453], [6.569, 2.568, 14.628], [7.889, 7.658, 24.722], [6.686, 7.506, 21.101], [9.57, 10.248, 18.072], [1.266, 7.662, 23.262], [1.589, 5.775, 19.237], [2.638, 0.659, 24.732], [2.947, 9.39, 20.655], [9.369, 7.299, 19.87], [3.935, 5.909, 24.358], [4.473, 2.31, 19.141], [6.518, 4.161, 23.255], [9.751, 2.071, 19.668], [10.33, 7.662, 24.785], [5.086, 4.16, 24.783], [2.641, 7.662, 24.734], [10.258, 6.203, 13.656], [1.623, 9.351, 18.915], [9.178, 9.409, 24.353], [2.675, 5.913, 22.777], [0.148, 2.412, 22.964], [5.394, 9.412, 22.965], [1.554, 4.095, 21.145], [9.18, 2.41, 24.354], [5.596, 0.604, 19.484], [7.937, 9.667, 17.146], [5.081, 0.661, 24.785], [3.004, 2.372, 20.644], [7.888, 0.662, 24.718], [10.328, 0.66, 24.782], [5.534, 7.633, 19.467], [1.69, 2.482, 19.024], [7.891, 4.163, 24.731], [3.252, 9.214, 16.043], [6.511, 0.661, 23.253], [7.922, 2.418, 22.77], [0.592, 0.72, 19.032], [0.15, 5.912, 22.969], [10.332, 4.159, 24.784], [6.811, 0.884, 21.04], [1.265, 0.661, 23.26], [9.18, 5.908, 24.356], [9.253, 4.332, 20.676], [6.888, 5.793, 19.11], [6.514, 7.661, 23.252], [4.077, 4.093, 20.884], [0.616, 7.502, 19.15], [1.5, 7.721, 21.01], [1.484, 0.591, 20.936], [2.673, 2.407, 22.778], [8.073, 6.036, 20.646], [5.395, 2.412, 22.965], [8.048, 2.525, 20.647], [4.066, 1.504, 14.772], [7.512, 5.62, 15.62], [9.637, 5.937, 16.159], [3.026, 2.938, 14.572], [5.396, 5.897, 11.589], [4.377, 5.876, 19.189], [10.358, 1.72, 15.384], [3.97, 6.216, 13.074], [5.122, 9.995, 14.294], [6.512, 7.094, 15.915], [2.668, 3.449, 16.136], [8.332, 7.748, 16.684], [8.591, 2.715, 16.591], [4.541, 3.969, 13.683], [6.804, 9.401, 18.734], [10.345, 3.997, 14.871], [6.398, 0.885, 16.937], [5.575, 7.091, 17.348], [2.135, 4.867, 13.68], [1.57, 9.395, 16.436], [6.848, 2.564, 16.496], [10.043, 4.988, 17.929], [1.565, 2.121, 13.967], [6.993, 2.496, 18.944], [8.87, 8.429, 13.536], [0.783, 7.763, 16.99], [1.235, 0.71, 16.95]]}, "structure_after_r2SCAN": {"cell_angstrom": [10.5, 10.5, 30.0], "elements": "O O O O O O O O Si O Si O O O Si O Si O O Si O Si O O Si Si Si O O O Si O O O Si O Si O O O Si O O O O O O O O Si Si Si Si O Si O O O O Si O O Si O Si O Si O O O Si Si Hf O O Hf Hf O O O O Hf O O O O O Hf O Hf O O O O Hf O O Hf O Hf O Hf O O O O O O Hf O O O O Hf Hf Hf O Hf O O Hf O O O Hf O Hf O O O Hf Hf O O Hf O Hf O O O Hf O Hf O O Y Mo O O Y Y Y Mo O O O O O O O O O Mo Mo O O O O O O", "tags": "00101010110110110010100000011110010101010110100010100010111100111010101121212222121221211112112121121212221122221211212211212212212211211112121111111111111111111111111111", "positions_angstrom": [[5.346, 7.885, 5.534], [6.791, 5.822, 5.934], [9.649, 0.321, 12.511], [0.037, 2.566, 6.75], [7.047, 3.879, 12.334], [3.437, 4.273, 8.168], [8.048, 6.265, 12.109], [1.665, 0.792, 5.781], [3.64, 8.985, 11.373], [5.998, 0.606, 10.031], [1.586, 2.216, 6.544], [7.297, 4.975, 9.937], [0.501, 9.866, 10.342], [2.336, 8.826, 7.28], [7.157, 10.214, 9.359], [1.743, 3.44, 9.973], [7.77, 0.373, 6.382], [4.191, 5.452, 5.91], [5.639, 6.794, 14.279], [1.474, 7.513, 7.756], [5.314, 1.87, 12.257], [8.383, 5.905, 6.204], [7.542, 0.557, 7.978], [5.347, 9.317, 7.73], [9.937, 8.491, 5.994], [5.214, 8.133, 8.845], [2.143, 9.734, 5.919], [0.205, 3.855, 12.078], [4.417, 8.497, 12.679], [4.102, 8.268, 9.975], [9.834, 0.388, 10.88], [5.153, 6.782, 7.929], [8.458, 3.424, 8.069], [6.764, 8.884, 15.424], [2.932, 2.97, 8.984], [3.71, 0.097, 11.228], [5.375, 6.476, 6.332], [8.921, 0.056, 14.954], [8.534, 5.994, 7.829], [2.154, 8.373, 11.646], [9.028, 3.075, 6.571], [4.778, 9.139, 18.711], [9.907, 4.593, 9.762], [8.937, 9.77, 6.083], [10.188, 7.48, 11.213], [9.098, 7.178, 5.457], [3.725, 9.862, 5.478], [1.899, 6.135, 6.977], [8.488, 10.312, 10.245], [8.52, 4.809, 8.939], [9.37, 7.062, 12.539], [2.922, 4.879, 6.738], [5.168, 9.394, 6.101], [10.449, 7.977, 7.448], [8.555, 9.969, 13.465], [0.84, 8.941, 5.215], [6.689, 8.616, 9.484], [10.148, 1.91, 10.42], [7.042, 10.2, 13.049], [0.235, 3.426, 10.533], [6.382, 10.398, 5.668], [2.355, 1.893, 7.93], [0.909, 8.314, 10.601], [4.103, 2.368, 9.907], [6.047, 2.986, 13.216], [8.192, 1.866, 5.874], [4.8, 1.256, 10.845], [2.261, 3.598, 5.946], [1.499, 7.445, 9.358], [8.988, 4.465, 5.719], [0.693, 4.638, 13.393], [6.924, 5.275, 11.485], [4.387, 2.164, 23.921], [0.93, 9.604, 14.644], [3.098, 3.917, 24.291], [3.456, 5.641, 20.293], [1.721, 3.916, 22.822], [0.599, 9.167, 22.525], [8.379, 5.66, 22.331], [8.373, 9.161, 22.33], [6.13, 3.727, 16.757], [4.383, 9.164, 23.922], [4.49, 0.349, 20.507], [5.852, 5.665, 22.524], [5.538, 7.414, 24.342], [7.178, 3.892, 20.652], [3.125, 9.165, 22.339], [5.964, 3.994, 18.956], [4.497, 7.437, 20.523], [0.793, 3.804, 19.092], [6.813, 2.351, 14.501], [8.343, 7.413, 24.283], [7.153, 7.245, 20.691], [10.077, 9.953, 17.56], [1.72, 7.417, 22.823], [2.113, 5.501, 18.798], [3.092, 0.415, 24.293], [3.345, 9.115, 20.204], [9.839, 7.171, 19.623], [4.389, 5.664, 23.919], [4.989, 2.083, 18.745], [6.972, 3.916, 22.816], [10.149, 1.862, 19.168], [10.784, 7.417, 24.346], [5.539, 3.915, 24.344], [3.095, 7.417, 24.295], [10.372, 6.122, 13.466], [1.983, 9.082, 18.446], [9.632, 9.164, 23.914], [3.129, 5.668, 22.338], [0.601, 2.167, 22.525], [5.848, 9.167, 22.526], [1.999, 3.862, 20.718], [9.634, 2.166, 23.915], [5.966, 0.296, 19.046], [8.309, 9.485, 16.82], [5.535, 0.416, 24.346], [3.482, 2.141, 20.224], [8.342, 0.417, 24.279], [10.782, 0.416, 24.343], [5.993, 7.4, 19.081], [2.142, 2.25, 18.646], [8.345, 3.918, 24.292], [3.385, 9.007, 15.616], [6.965, 0.416, 22.814], [8.376, 2.174, 22.331], [1.015, 0.511, 18.648], [0.604, 5.668, 22.53], [10.786, 3.914, 24.345], [7.256, 0.71, 20.515], [1.718, 0.416, 22.821], [9.633, 5.664, 23.917], [9.736, 4.087, 20.323], [7.356, 5.614, 18.676], [6.968, 7.416, 22.813], [4.523, 3.868, 20.466], [0.999, 7.163, 18.703], [1.976, 7.439, 20.544], [1.91, 0.334, 20.511], [3.127, 2.162, 22.339], [8.556, 5.817, 20.222], [5.849, 2.167, 22.526], [8.493, 2.341, 20.234], [4.283, 1.368, 14.871], [7.813, 5.458, 15.27], [9.892, 5.744, 15.935], [3.297, 2.791, 14.51], [5.425, 5.802, 11.502], [4.828, 5.668, 18.799], [10.648, 1.51, 15.038], [4.067, 6.182, 13.008], [5.289, 9.86, 14.232], [6.855, 6.95, 15.576], [2.759, 3.412, 15.982], [8.651, 7.584, 16.304], [8.973, 2.632, 16.219], [4.75, 3.89, 13.729], [7.247, 9.125, 18.439], [10.652, 3.904, 14.718], [6.771, 0.694, 16.851], [5.877, 6.875, 16.972], [2.29, 4.883, 13.434], [1.731, 9.233, 16.125], [7.237, 2.409, 16.409], [10.407, 5.138, 17.841], [1.901, 2.03, 13.71], [7.552, 2.549, 18.426], [8.973, 8.37, 13.386], [1.034, 7.538, 16.557], [1.612, 0.601, 16.598]]}, "run_times": ["melt and quench of 2 cells with the learned potential PET-MAD, 64 runs (170 atoms): 2,051 to 5,493 s each on 4 vCPUs (AMD EPYC, Intel Xeon).", "r²SCAN relaxation, 128 runs (170 atoms): 131 to 1,350 s each on 16 vCPUs (AMD EPYC, Intel Xeon).", "HSE06 single point, 4 runs (170 atoms): 487 to 845 s each on 16 vCPUs (AMD EPYC, Intel Xeon)."]}